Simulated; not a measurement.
{"material": "amorphous Si₆₆H₃₄ at 2.218 g/cm³", "family": "covalent amorphous films", "design": {"base": "Si", "second": "H", "second_percent": 34, "third": null, "third_percent": 0, "fourth": null, "fourth_percent": 0, "packing": 103}, "nominal_atomic_percent": {"H": 34.0, "Si": 66.0}, "method": "One cell of this glass, which learned potentials quenched from the melt and DFT then relaxed. One cell's values scatter about the glass's. Springs hindered gas molecules from forming while it was hot, and where there is Si they also hinder any O from bonding to C or H. The density is an input. So fast a quench leaves far more dangling bonds than a real film has, and the composition may really crystallise or unmix. VASP then calculated the cells in r²SCAN+rVV10 at one k-point, without spin. A cell counts as relaxed if no force is over 0.15 eV/Å. A learned potential proposes how the ions follow a strain or a field, and directions in which it slides are pinned. That can leave one cell's modulus a fifth too high. The moduli are Voigt's averages, an upper bound. Neighbours are counted within 0.4 Å of the sum of their covalent radii but not across four-membered rings, and their means are over the atoms other than hydrogen. The mean bond length averages each kind of bond's median, and leaves out bonds to hydrogen. The formation energy is from the elements' crystals and molecules, whose runs had their own cutoff and k-meshes, with no correction. The electrons' responses are plain r²SCAN's. The spectrum is of independent electrons on a finer mesh, with the empty bands raised by HSE06's shift. The index is at 633 nm, from ε∞ in a finite field, with that spectrum's dispersion. A defect's absorption can pull a cell's index below √ε∞.", "check_against_measurements": {"summary": "Against measurements on deposited films, at their measured densities, this method's mean error, and its root-mean-square error in a change, were: Young's modulus 15% high and 31% (9 cases, and 4 with no value); index 31% high and 76% (10 cases, and 7 with no value); dielectric constant κ 4% low and 23% (13 cases, and 1 with no value). Over amorphous materials of all sorts, they were 1% high and 2% for 50 bond lengths, and 1% high and 13% for 53 coordination numbers. The index did no better than predicting no change. No formation energy or thermal conductivity was compared.", "properties": {"Young's modulus": {"bar": "missed, with an error in a change of 31%, against a bar of 22% and 143% for predicting no change", "least_change_taken_as_resolved": "37%"}, "dielectric constant κ": {"bar": "missed, with an error in a change of 23%, against a bar of 15% and 40% for predicting no change", "least_change_taken_as_resolved": "27%"}, "mean bond length": {"bar": "missed, with an error in a change of 2.7% among films, against a bar of 2% and 22% for predicting no change", "least_change_taken_as_resolved": "4%"}, "mean coordination number": {"bar": "missed, with an error in a change of 13% (15% among films), against a bar of 10% and 69% for predicting no change", "least_change_taken_as_resolved": "17%"}}, "failed": {"refractive index": "an error in a change of 76%, against a bar of 3.5% and 18% for predicting no change"}}, "atoms_in_the_cell": {"H": 44, "Si": 86}, "density_g_per_cm3": 2.218, "youngs_modulus_gpa": 81.684, "mean_coordination": 4.023, "mean_bond_length_angstrom": 2.323, "formation_energy_ev_per_atom": 0.24, "pressure_gpa": 6.089, "bulk_modulus_gpa": 63.747, "shear_modulus_gpa": 31.748, "hse06_gap_between_levels_at_gamma_ev": 0.416, "failures": ["It gave no response to a field. Its gap in r²SCAN is under 0.25 eV, which is too narrow for a finite field."], "structure_from_the_learned_potential": {"cubic_cell_side_angstrom": 12.257, "positions_angstrom": {"H": [[6.666, 12.023, 6.156], [0.165, 3.743, 1.586], [9.496, 12.235, 11.311], [1.561, 3.544, 0.059], [7.172, 6.56, 10.268], [9.785, 7.491, 8.355], [5.935, 1.551, 9.517], [3.254, 8.761, 0.231], [0.741, 1.411, 1.312], [2.299, 10.139, 10.79], [11.993, 6.012, 2.759], [2.729, 2.736, 1.988], [1.687, 5.278, 1.571], [12.008, 2.301, 12.046], [10.523, 1.614, 10.58], [0.163, 10.553, 10.871], [5.324, 1.1, 1.344], [8.213, 8.452, 9.84], [9.729, 9.97, 10.864], [1.513, 10.867, 0.627], [7.019, 1.256, 2.074], [3.101, 9.963, 5.207], [1.704, 7.165, 11.918], [5.627, 8.813, 12.245], [4.871, 2.898, 2.274], [2.52, 8.009, 1.673], [4.864, 11.593, 9.85], [12.244, 7.385, 1.308], [6.227, 11.446, 2.407], [8.03, 1.119, 10.521], [3.257, 11.724, 1.477], [7.887, 10.723, 12.241], [6.663, 11.721, 8.369], [8.449, 11.012, 9.402], [2.24, 0.019, 11.416], [6.414, 9.777, 9.773], [11.27, 9.075, 9.357], [3.725, 6.296, 2.087], [0.097, 0.399, 11.477], [5.64, 11.276, 0.228], [2.328, 11.219, 8.996], [4.598, 10.257, 11.281], [9.077, 2.959, 11.256], [4.52, 12.096, 7.808]], "Si": [[8.482, 1.489, 7.578], [1.699, 6.645, 6.436], [6.474, 4.907, 2.784], [1.73, 8.152, 8.237], [9.325, 12.21, 3.842], [1.039, 5.276, 2.907], [11.474, 11.847, 3.139], [3.645, 7.702, 9.561], [6.664, 1.598, 10.809], [0.39, 10.138, 0.012], [2.236, 10.525, 7.682], [9.038, 11.607, 0.304], [8.447, 7.936, 0.768], [9.692, 1.41, 5.523], [8.429, 0.833, 1.949], [9.072, 11.587, 8.191], [2.895, 1.274, 5.797], [3.216, 2.137, 9.4], [8.491, 10.13, 4.169], [10.831, 10.561, 1.347], [9.428, 4.104, 10.369], [6.352, 2.32, 7.035], [5.688, 10.771, 8.94], [1.249, 11.953, 6.1], [4.47, 10.015, 7.081], [11.718, 1.015, 6.649], [5.496, 11.431, 5.436], [4.304, 1.286, 7.584], [11.032, 5.192, 11.619], [0.974, 2.784, 9.386], [0.119, 10.452, 4.721], [1.849, 3.277, 5.78], [6.339, 4.504, 7.905], [0.501, 3.245, 3.898], [7.223, 8.365, 6.962], [0.985, 4.918, 10.35], [2.947, 4.817, 7.097], [7.359, 5.112, 9.967], [4.148, 4.199, 8.938], [9.469, 5.874, 1.073], [3.481, 9.34, 11.164], [4.395, 4.44, 12.099], [11.103, 7.302, 10.645], [5.326, 0.441, 0.024], [11.088, 9.131, 6.172], [10.398, 3.203, 4.169], [8.866, 9.983, 6.468], [9.598, 2.772, 1.991], [9.901, 3.172, 8.336], [8.642, 4.725, 7.25], [6.159, 7.868, 1.003], [3.228, 5.603, 10.478], [0.89, 1.155, 2.769], [6.536, 3.75, 11.603], [3.1, 8.222, 3.014], [9.202, 8.588, 10.931], [10.068, 6.784, 3.216], [6.331, 10.499, 3.546], [2.818, 2.908, 0.518], [5.239, 5.892, 6.308], [4.412, 0.822, 4.187], [8.55, 4.297, 5.03], [9.65, 8.939, 2.511], [7.937, 6.209, 3.915], [11.371, 3.307, 0.65], [9.006, 6.954, 7.213], [2.246, 10.075, 3.98], [2.833, 12.055, 2.871], [5.394, 8.497, 3.109], [11.343, 11.916, 8.491], [6.398, 7.47, 4.977], [5.266, 3.054, 3.708], [11.938, 5.544, 6.826], [4.989, 5.936, 1.4], [11.86, 1.076, 10.264], [0.435, 7.867, 12.24], [3.844, 4.587, 4.825], [5.032, 7.825, 7.66], [7.922, 4.157, 1.207], [2.486, 6.41, 4.272], [7.207, 2.373, 4.854], [10.622, 6.93, 5.528], [12.044, 9.694, 8.219], [0.1, 6.512, 8.899], [12.09, 3.208, 7.419], [3.273, 1.074, 11.452]]}}, "structure_relaxed_by_dft": {"cubic_cell_side_angstrom": 12.257, "positions_angstrom": {"H": [[6.604, 12.043, 6.151], [0.167, 3.879, 1.622], [9.545, 12.161, 11.228], [1.556, 3.597, 0.016], [7.072, 6.541, 10.414], [9.798, 7.545, 8.375], [5.891, 1.562, 9.537], [3.363, 8.632, 0.239], [0.692, 1.464, 1.334], [1.95, 9.458, 10.727], [12.015, 5.96, 2.808], [2.694, 2.703, 1.99], [1.762, 5.231, 1.617], [12.08, 2.382, 12.071], [10.452, 1.755, 10.69], [0.155, 10.515, 10.942], [5.271, 0.962, 1.373], [8.303, 8.414, 9.848], [9.833, 9.942, 10.869], [1.64, 10.751, 0.599], [7.065, 1.307, 1.876], [3.072, 9.996, 5.232], [1.721, 7.026, 12.062], [5.61, 8.958, 12.221], [4.945, 2.928, 2.129], [2.456, 8.028, 1.687], [4.947, 11.596, 9.908], [12.195, 7.341, 1.435], [6.302, 11.461, 2.382], [7.978, 1.001, 10.515], [3.15, 11.691, 1.452], [7.96, 10.685, 0.027], [6.691, 11.632, 8.326], [8.464, 10.988, 9.384], [2.145, 0.034, 11.379], [6.404, 9.699, 9.751], [11.546, 9.188, 9.393], [3.757, 6.365, 2.014], [12.23, 0.384, 11.528], [5.513, 11.162, 0.153], [2.342, 11.193, 9.145], [3.989, 10.54, 11.187], [8.942, 2.914, 11.277], [4.638, 12.099, 7.811]], "Si": [[8.441, 1.5, 7.508], [1.854, 6.647, 6.407], [6.486, 4.968, 2.835], [2.033, 8.044, 8.264], [9.259, 12.247, 3.8], [1.068, 5.234, 2.937], [11.44, 11.883, 3.183], [3.965, 7.666, 9.592], [6.624, 1.513, 10.832], [0.451, 10.053, 0.059], [2.13, 10.476, 7.849], [9.118, 11.597, 0.268], [8.425, 8.012, 0.77], [9.671, 1.409, 5.489], [8.482, 0.883, 1.849], [9.012, 11.607, 8.155], [2.933, 1.206, 5.757], [3.208, 2.097, 9.362], [8.492, 10.146, 4.14], [10.903, 10.587, 1.371], [9.235, 4.066, 10.368], [6.321, 2.364, 7.001], [5.687, 10.737, 8.953], [1.226, 11.989, 6.177], [4.401, 10.041, 7.094], [11.731, 1.127, 6.617], [5.461, 11.412, 5.417], [4.32, 1.263, 7.556], [10.702, 5.226, 11.649], [0.943, 2.733, 9.367], [0.112, 10.5, 4.763], [2.084, 3.3, 5.722], [6.376, 4.569, 7.833], [0.522, 3.234, 3.995], [7.252, 8.374, 6.871], [1.476, 4.953, 9.737], [2.484, 4.723, 7.493], [7.196, 5.108, 10.017], [4.243, 4.137, 8.833], [9.34, 5.928, 1.111], [3.351, 9.228, 11.153], [4.434, 4.36, 12.211], [11.204, 7.234, 10.746], [5.257, 0.355, 0.024], [11.105, 9.156, 6.197], [10.401, 3.215, 4.176], [8.885, 10.01, 6.426], [9.674, 2.818, 1.955], [9.831, 3.15, 8.379], [8.651, 4.736, 7.258], [6.135, 7.958, 0.94], [3.575, 5.579, 10.474], [0.851, 1.179, 2.789], [6.543, 3.652, 11.682], [3.072, 8.216, 3.019], [9.298, 8.557, 10.94], [10.129, 6.84, 3.208], [6.328, 10.511, 3.526], [2.761, 2.903, 0.52], [5.214, 5.895, 6.24], [4.415, 0.783, 4.095], [8.574, 4.395, 5.0], [9.674, 8.979, 2.5], [7.991, 6.297, 3.866], [11.448, 3.446, 0.604], [9.025, 6.961, 7.244], [2.215, 10.064, 4.001], [2.769, 12.036, 2.86], [5.37, 8.523, 3.081], [11.242, 12.089, 8.494], [6.392, 7.446, 4.919], [5.261, 3.011, 3.597], [12.036, 5.647, 6.894], [5.046, 5.99, 1.379], [11.758, 1.15, 10.352], [0.475, 7.778, 0.128], [3.91, 4.502, 4.81], [5.069, 7.855, 7.576], [7.906, 4.154, 1.276], [2.572, 6.356, 4.252], [7.179, 2.522, 4.838], [10.654, 6.937, 5.558], [12.046, 9.918, 8.195], [0.211, 6.708, 8.937], [11.972, 3.294, 7.473], [3.217, 1.058, 11.449]]}}, "run_times": ["melt and quenches on learned NEPs in LAMMPS, and an anneal on PET-MAD-S 1.6, 6 runs (129 to 130 atoms): 5,439 to 5,629 s each on 4 vCPUs (AMD EPYC).", "r²SCAN+rVV10 relaxation in VASP, 6 runs (129 to 130 atoms): 279 to 1,125 s each on 16 vCPUs (AMD EPYC, Intel Xeon).", "r²SCAN response to a field in VASP, with no result: 27 s on 16 vCPUs (Intel Xeon).", "r²SCAN+rVV10 elastic constants in VASP, 5 runs (129 to 130 atoms): 482 to 873 s each on 16 vCPUs (AMD EPYC, Intel Xeon).", "HSE06 levels in VASP, 4 runs (129 to 130 atoms): 53 to 93 s each on 16 vCPUs (AMD EPYC).", "r²SCAN optical spectrum in VASP, 4 runs (129 to 130 atoms): 209 to 343 s each on 16 vCPUs (AMD EPYC, Intel Xeon).", "r²SCAN response to a field in VASP, 3 runs (129 to 130 atoms): 547 to 696 s each on 16 vCPUs (AMD EPYC, Intel Xeon).", "r²SCAN+rVV10 force constants in VASP, 3 runs (129 to 130 atoms): 284 to 542 s each on 16 vCPUs (AMD EPYC, Intel Xeon).", "r²SCAN+rVV10 elastic constants in VASP, with no result: 602 s on 16 vCPUs (Intel Xeon)."]}